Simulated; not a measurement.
{"formula": "YTi2Al5", "space_group": "I4/mmm", "property": "magnetic ground state among collinear orders", "method": {"name": "r²SCAN", "program": "dft", "known_error": "On metals with no moment on V to Ni or in an f shell in our tests, it told rightly whether a magnet has a net moment or is an antiferromagnet in 4 of 7, gave moments to 7 of 18 that have no magnetic order, and made weak magnets' moments several times too large. Its competing phases and elements may have used any of our builds. Put on one zero, their energies agreed within 0.13 meV per atom in nine of ten, but about one magnetic run in fifty ended in another state."}, "notes": ["The moments are spins alone, and a site's is that within a sphere whose radius is about 0.4 of its atom's shortest bond."], "caution": "Some of these results are doubtful; see the notes after them.", "structure": {"cell": {"a": 4.096, "c": 16.853}, "sites": [["Y", "2a", 0, 0, 0], ["Ti", "4e", 0, 0, 0.2427], ["Al", "2b", 0, 0, 0.5], ["Al", "8g", 0, 0.5, 0.1334]], "relaxed_in": "r²SCAN", "starting_structure": "a calculated one from the Alexandria database"}, "values": {"magnetic_order": "antiferromagnetic", "kind_of_order_is_decided_in_this_method": false, "net_moment_μB_per_formula_unit": 0.0, "site_moments_μB": {"Ti": [0.19, -0.19]}, "list_of_orders": [{"order": "the ground state's order (spins opposed in all of the Ti–Ti pairs at 8.18 Å)", "energy_meV_per_magnetic_atom": -2.0}, {"order": "parallel spins (0.1 μB on Ti)", "energy_meV_per_magnetic_atom": 0}, {"order": "no moments", "energy_meV_per_magnetic_atom": 0.5}]}, "ground_state": {"method": "r²SCAN", "program": "dft", "energy_above_hull_meV_per_atom": 76}, "notes_on_the_results": {"notes": ["By their coarse meshes of k-points, the list's energies can be several meV off.", "The magnetic order is undecided, since the lowest states are too close to rank with confidence. One of them has a net moment of 0.4 μB per formula unit, and the values are for another. Spins are parallel out to 6.48 Å, and opposed in 1/5 of the Ti–Ti pairs at 8.19 Å and in all at 8.67 Å. The spins form alternating (001) layers, 8.4 Å apart. Only some starts reach its moments, and DFT often gives such a metal moments that the real one lacks, so this one's may not be real.", "This is the lowest state found from nine collinear starts. The list's distances and energies, per Ti, are from rougher runs with fewer k-points, on the structure relaxed from parallel spins. With the full k-points, and relaxed only where that promised a gain, this state lies 0.6 meV per Ti below parallel spins. Relaxing this order promised next to no gain, so its structure is the one to which the parallel start relaxed."]}}